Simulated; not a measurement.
{"formula": "Cs2CeCl6", "space_group": "P-3m1", "property": "electronic permittivity and Born charges", "method": {"name": "HSE06 perturbation theory, with the ions held, on the structure from r²SCAN+rVV10", "program": "dft", "known_error": "In our tests of HSE06 on 19 crystals without moments, the electronic permittivity was typically 2% from the measured one, and at worst 35% too low."}, "notes": ["The indices and the reflectance, at normal incidence, hold well below the gap and above the vibrations, and the polarisability is by Clausius and Mossotti's relation. A single permittivity is a mean over directions, and the single index and the reflectance follow from the mean electronic permittivity. The principal indices are listed lowest first, and the birefringence is their spread.", "Tensors have x along a and y in the plane of a and b, and a Born tensor is that of the atom at its site's listed position, with a row for each direction of the field.", "The structure's stability wasn't tested in HSE06.", "The remaining notes are on the crystal's structure and ground state.", "The gap of a halide in r²SCAN+rVV10 is typically 25 to 35% too narrow, by our tests."], "values": {"electronic_permittivity": 2.99, "refractive_index": 1.73, "principal_refractive_indices": [1.706, 1.742, 1.742], "birefringence": 0.036, "reflectance_below_the_gap": 0.072, "electronic_polarisability_Å3_per_formula_unit": 27.2, "electronic_permittivity_tensor": [[3.04, 0, 0], [0, 3.04, 0], [0, 0, 2.91]], "born_charges_e": [{"site": "Cs", "mean": 1.39, "tensor": [[1.41, 0, 0], [0, 1.41, 0], [0, 0, 1.35]]}, {"site": "Ce", "mean": 4.13, "tensor": [[4.29, 0, 0], [0, 4.29, 0], [0, 0, 3.8]]}, {"site": "Cl", "mean": -1.15, "tensor": [[-1.42, 0.41, 0.59], [0.41, -0.95, -0.34], [0.56, -0.32, -1.09]]}]}, "structure": {"cell": {"a": 7.43, "c": 5.969}, "sites": [["Cs", "2d", "1/3", "2/3", 0.2633], ["Ce", "1a", 0, 0, 0], ["Cl", "6i", 0.1696, 0.8304, 0.757]], "relaxed_in": "r²SCAN+rVV10", "starting_structure": "a calculated one from the Materials Project"}, "ground_state": {"method": "r²SCAN+rVV10", "program": "dft", "energy_above_hull_meV_per_atom": 0, "magnetic_order": "none"}, "run_times": {"this_property": ["HSE06 single point (9 atoms, 18 k-points): 34 s on 16 vCPUs (AMD EPYC).", "HSE06 DFPT permittivity and Born charges with their ground state (9 atoms, 18 k-points, 32-point k-mesh for the field's response in a reduced basis, 192-point k-mesh for the sum of the electric susceptibility, 2×2×2 k-mesh for the exact exchange in that response): 20 min on 32 vCPUs (AMD EPYC).", "Together these used 11 vCPU-hours."]}}